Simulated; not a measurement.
{"formula": "As4Se2S3", "space_group": "C2/c", "property": "surface energy and band edges", "of": {"face": "(0 0 1)", "terminations": ["As, with Se at 0.43 Å beneath it as cut", "S, with As at 0.82 Å beneath it as cut"]}, "method": {"name": "r²SCAN+rVV10 on a slab", "program": "dft"}, "notes": ["The cut breaks 1.8 As–S (2.29 Å) bonds per nm², for the two new faces together.", "The slab's two sides differ, so its energy and stress are their means, and any pair of numbers is in the order of the terminations.", "The slab is bare and stoichiometric. A learned potential (PET-OMat) chose its cut."], "caution": "Some of these results are doubtful; see the notes after them.", "values": {"mean_surface_energy_J_per_m2": null, "ionisation_energy_eV": null, "electron_affinity_eV": null}, "structure": {"cell": {"a": 9.996, "b": 11.161, "c": 8.758, "beta": 109.2}, "sites": [["As", "8f", 0.1029, 0.0693, 0.1504], ["As", "8f", 0.1064, 0.4435, 0.4834], ["Se", "8f", 0.1782, 0.3725, 0.9019], ["S", "4e", 0, 0.3389, 0.25], ["S", "8f", 0.0788, 0.1266, 0.5742]], "relaxed_in": "r²SCAN+rVV10", "starting_structure": "a calculated one from the Alexandria database", "slab": {"atoms": 54, "thickness_A": 24.8, "surface_cell": {"a": 7.49, "b": 7.49, "gamma": 96.3}}}, "ground_state": {"method": "r²SCAN+rVV10", "program": "dft", "energy_above_hull_meV_per_atom": 93, "magnetic_order": "none"}, "notes_on_the_results": {"notes": ["As cut, the slab has an electric field inside, from a polar cut or from charge that passes between its sides, and it wasn't relaxed. Another termination of this face needn't have one. Such a field tilts a slab's levels, and makes its energy depend on its thickness. So its figures are unreliable, and none is given as a value.", "The remaining notes are on the crystal's structure and ground state.", "At its size, the gap in r²SCAN+rVV10 is typically 20 to 40% too narrow, by our tests, and can be under half the real one."], "on_the_method": {"known_error": "None applies, since it gives no value."}}, "run_times": {"this_property": ["The learned potential PET-OMat, first guess at the structure, which DFT may not use (18 atoms): 12 s on 4 vCPUs (AMD EPYC).", "The learned potential PET-OMat, screening and relaxations of candidate slabs, 3 runs (at most 128 atoms): from 3.0 min (1 face) to 9.3 min (14 faces) on 16 vCPUs (AMD EPYC), summing to 16 min.", "r²SCAN+rVV10 relaxation in a fixed cell, 6 runs (cell with vacuum): from 28 s (36 atoms, 9 k-points, 6 steps) to 6.4 min (72 atoms, 6 k-points, 18 steps) on 16 vCPUs (AMD EPYC), summing to 12 min.", "r²SCAN+rVV10 single point, 17 runs: from 12 s (18 atoms, 80 k-points) to 7.2 min (108 atoms, 32 k-points, cell with vacuum) on 16 vCPUs, summing to 24 min.", "r²SCAN+rVV10 single point with band energies, 3 runs: from 7 s (18 atoms, 45 k-points, bands at 1 k-point) to 60 s (54 atoms, 12 k-points, bands at 17 k-points, cell with vacuum) on 16 vCPUs (AMD EPYC), summing to 77 s.", "HSE06 single point with band energies (18 atoms, 45 k-points, bands at 7 k-points): 54 s on 32 vCPUs (AMD EPYC).", "HSE06 single point, 2 runs (36 atoms, cell with vacuum): 70 s (4 k-points) and 2.0 min (6 k-points) on 16 vCPUs (AMD EPYC).", "Together these used 16 vCPU-hours.", "These runs were for 4 cuts of its faces together."]}}